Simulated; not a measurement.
{"formula": "GdVF6", "space_group": "Fm-3m", "property": "refractive index and optical absorption", "method": {"name": "r²SCAN+U by independent particles, moved to HSE06's gap, without excitons, local fields, phonons or spin–orbit coupling", "program": "dft", "known_error": "We have no test on magnets, and in our tests on 54 other crystals with direct gaps over 1.2 eV, it missed the refractive index measured below the gap by 3% on average."}, "notes": ["In a magnet one shift for all transitions is crude, and those within an ion's own shell, which colour many such crystals, are missing. Its magnetic order, with its orbitals, has less symmetry than the given structure, and so adds to any difference between polarisations. Domains, or warmth, would average that part out. r²SCAN+U misplaces the f levels of Gd, so the transitions from or to them are unreliable.", "The onsets share the error of HSE06's gap. In our tests on 44 magnetic insulators of 3d metals, HSE06 missed the measured gap, mostly an edge of absorption, by 0.7 eV on average, and was usually too wide.", "The remaining notes are on the crystal's structure and ground state.", "In our tests on five chlorides and bromides, the gap in r²SCAN with a U was up to 1.5 eV too narrow. We have tested no fluoride, whose gap may be several eV too narrow.", "r²SCAN+U can choose the wrong magnetic order, or give one to a crystal that really has none."], "caution": "Some of these results are doubtful; see the notes after them.", "structure": {"cell": {"a": 8.316}, "sites": [["Gd", "4a", 0, 0, 0], ["V", "4b", 0.5, 0.5, 0.5], ["F", "24e", 0.2667, 0, 0]], "relaxed_in": "r²SCAN+U (U = 1 eV on V)", "starting_structure": "a calculated one from the Open Quantum Materials Database"}, "values": {"refractive_index_at_long_wavelengths": 1.43, "electronic_permittivity": 2.05, "refractive_index_at_589_nm": 1.44, "abbe_number": 61, "onset_of_direct_absorption_at_1_per_μm_eV": 3.77, "onset_above_band_gap_eV": 0.2, "onset_of_direct_absorption_at_10_per_μm_eV": 7.63, "direct_absorption_at_589_nm_per_μm": 0, "efficiency_of_an_ideal_solar_cell_0.5_μm_thick_by_direct_absorption_percent": 0.2}, "ground_state": {"method": "r²SCAN+U", "program": "dft", "energy_above_hull_meV_per_atom": 71, "magnetic_order": "ferrimagnetic", "kind_of_order_is_decided_in_this_method": false}, "notes_on_the_results": {"notes": ["Every transition is moved up by 1.84 eV, which makes the least direct gap 3.73 eV, as in HSE06. The band gap in HSE06 is 3.56 eV, and without phonons nothing is absorbed between the two.", "The transition across r²SCAN+U's least direct gap, at X, is forbidden or nearly so: its Kane energy 2|p|²/m is under 0.01 eV. No transition at that point up to 3.0 eV higher has a mean Kane energy of 1 eV.", "Up to 11 eV, the mean ε₂, smoothed by 0.1 eV, has peaks of 0.25 at 5.4 eV, 0.86 at 7.8 eV and 0.60 at 8.5 eV.", "The order of its spins splits polarisations that the given structure makes alike, so the spread of the onsets is unsure, and the birefringence may owe something to that order.", "The remaining notes are on the crystal's structure and ground state.", "The magnetic order is undecided, since the lowest states are too close to rank with confidence.", "The gap depends on the order: in r²SCAN+U and on the same k-points, another state, with opposed spins and no net moment, has a gap that is 0.09 eV wider."]}, "run_times": {"this_property": ["HSE06 single point (8 atoms, 4×4×4 k-mesh, spin-polarised): 52 s on 16 vCPUs (Intel Xeon).", "r²SCAN+U single point with independent-particle optics (8 atoms, 320 k-points, 80-point k-mesh for the optics, 86 bands, k·p interpolation between the k-points, spin-polarised): 68 s on 4 vCPUs (Intel Xeon).", "r²SCAN+U single point with independent-particle optics (8 atoms, 320 k-points, 1 k-point for the optics, 30 empty bands, spin-polarised): 54 s on 4 vCPUs (Intel Xeon).", "Together these used 22 vCPU-minutes."]}}